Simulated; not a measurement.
{"formula": "HfTi5N5", "space_group": "C2/m", "property": "relaxed structure and formation energy", "method": {"name": "r²SCAN", "program": "dft", "known_error": "On compounds other than oxides and halides in our tests, it missed measured formation enthalpies by 0.06 eV per atom and volumes by 1.6% on average. Its competing phases and elements may have used any of our builds. Put on one zero, their energies agreed within 0.13 meV per atom in nine of ten, but about one magnetic run in fifty ended in another state."}, "notes": ["A learned potential took the relaxation's first steps, and DFT finished it. No distortion of lower symmetry was looked for, except any that an order of spins or orbitals brings, so the crystal may be unstable against one.", "The values with spin–orbit coupling rest on a further run, with no atom moved. All the others leave it out.", "The hull is built from a list of measured and predicted phases of these elements, in the same method. Most of those were relaxed by a learned potential and then loosely by DFT, which in a few left the potential's cell as it was.", "In our tests the cohesive energies of 22 transition metals missed by 0.4 eV per atom on average, and a compound carries its elements' errors in proportion.", "The states at the Fermi level are averaged over about 0.1 eV.", "A label such as Ti1 counts that element's sites, in the structure's order.", "The formation energy is relative to hcp Hf, ω-Ti (lower in r²SCAN than its usual form) and N₂ molecules.", "Our list of phases has no other structure of this formula, so none was compared."], "structure": {"cell": {"a": 9.59, "b": 4.314, "c": 6.043, "beta": 108.58}, "sites": [["Hf", "2a", 0, 0, 0], ["Ti", "2c", 0, 0, 0.5], ["Ti", "4i", 0.3232, 0, 0.6661], ["Ti", "4i", 0.3276, 0, 0.1605], ["N", "2b", 0, 0.5, 0], ["N", "4i", 0.1683, 0, 0.8297], ["N", "4i", 0.1685, 0, 0.3399]], "relaxed_in": "r²SCAN", "before_relaxation": {"source": "a calculated one from the Alexandria database", "space_group": "C2/m", "cell": {"a": 9.648, "b": 4.325, "c": 6.074, "beta": 108.58}, "sites": [["Hf", "2a", 0, 0, 0], ["Ti", "2c", 0, 0, 0.5], ["Ti", "4i", 0.3224, 0, 0.6665], ["Ti", "4i", 0.3268, 0, 0.1587], ["N", "2b", 0, 0.5, 0], ["N", "4i", 0.1675, 0, 0.8293], ["N", "4i", 0.1681, 0, 0.3398]]}}, "values": {"formation_energy_eV_per_atom": -1.806, "energy_above_hull_meV_per_atom": 36, "cohesive_energy_eV_per_atom": 6.69, "band_gap_eV": 0.0, "states_at_fermi_level_per_eV_per_atom": 0.5, "unenhanced_sommerfeld_coefficient_mJ_per_K2_per_mol_of_atoms": 1.18, "density_g_per_cm3": 6.84, "volume_Å3_per_atom": 10.77, "magnetic_order": "none", "formation_energy_with_spin_orbit_eV_per_atom": -1.806, "band_gap_with_spin_orbit_eV": 0.0, "states_at_fermi_level_with_spin_orbit_per_eV_per_atom": 0.5, "dimensions_of_bonding": 3, "is_polar": false, "nearest_neighbours_Å": {"Ti–N": 2.03, "Hf–N": 2.16}, "neighbours": {"Hf": "6 N (2 at 2.16 and 4 at 2.17 Å) and 12 Ti at 2.98 to 3.07 Å [HfN₆ octahedron]", "Ti1": "4 N at 2.13 Å, 10 Ti (2 at 2.94, 4 at 3.07 and 4 at 3.10 Å) and 2 Hf at 3.02 Å", "Ti2": "5 N at 2.03 to 2.18 Å, 10 Ti at 2.94 to 3.17 Å and 2 Hf at 3.07 Å", "Ti3": "5 N at 2.09 to 2.17 Å, 9 Ti at 2.96 to 3.17 Å and 3 Hf (1 at 2.98 and 2 at 3.06 Å)", "N1": "2 Hf at 2.16 Å and 4 Ti (2 at 2.17 and 2 at 2.18 Å)", "N2 and N3": "5 Ti at 2.03 to 2.16 Å and 1 Hf at 2.17 Å"}, "lowest_mixture_of_other_formulas": [{"formula": "Ti6N5", "space_group": "C2/m", "share_of_atoms": 0.75, "formation_energy_eV_per_atom": -1.854, "structure_is_from": "Alexandria"}, {"formula": "HfN", "space_group": "P6_3/mmc", "share_of_atoms": 0.136, "formation_energy_eV_per_atom": -1.918, "structure_is_from": "OQMD"}, {"formula": "HfTi2N2", "space_group": "Immm", "share_of_atoms": 0.114, "formation_energy_eV_per_atom": -1.675, "structure_is_from": "Alexandria"}], "energy_above_that_mixture_meV_per_atom": 36}, "notes_on_the_results": {"notes": ["Through its 6 N, Hf shares edges with 12 Ti, and corners with 2 Hf (Hf–N–Hf 180°) and 4 Ti. Through its 4 N, Ti1 shares edges with 2 Hf and 2 Ti, and corners with 12 Ti (Ti–N–Ti 92 to 178°). Through its 5 N, Ti2 shares edges with 2 Hf and 6 Ti, and corners with 2 Hf and 7 Ti (Ti–N–Ti 93 to 180°). Through its 5 N, Ti3 shares edges with 3 Hf and 5 Ti, and corners with 9 Ti (Ti–N–Ti 92 to 180°).", "The HfN in the mixture lies 39 meV per atom below a measured form, which is in space group Fm-3m (COD 1539063).", "The relaxed crystal is itself among the listed phases, one from Alexandria.", "Weak moments appear on a coarse mesh of k-points, but the finest leaves only a net 0.13 μB in its cell of 11 atoms, which counts as a trace."]}, "run_times": {"relaxation_and_ground_state": ["The learned potential PET-MAD, first guess at the structure, which DFT may not use (11 atoms): 11 s on 4 vCPUs (AMD EPYC).", "r²SCAN single point, 2 runs (11 atoms): 10 s (288 k-points, light settings) and 12 s (72 k-points, spin-polarised) on 4 vCPUs (AMD EPYC).", "r²SCAN single point, 8 runs: from 11 s (11 atoms, 864 k-points) to 34 s (22 atoms, 144 k-points, spin-polarised, light settings) on 16 vCPUs, summing to 2.5 min.", "r²SCAN relaxation, 4 runs (11 atoms): from 14 s (288 k-points, spin-polarised, 5 steps) to 76 s (864 k-points, spin-polarised, 4 steps) on 16 vCPUs, summing to 2.3 min.", "r²SCAN single point with band energies (11 atoms, 432 k-points, bands at 506 k-points): 14 s on 16 vCPUs (AMD EPYC).", "r²SCAN single point with density of states (11 atoms, 240 k-points, 1,920-point k-mesh for the density of states): 11 s on 16 vCPUs (AMD EPYC).", "r²SCAN+SOC single point with density of states (11 atoms, 240 k-points, 1,920-point k-mesh for the density of states): 44 s on 16 vCPUs (Intel Xeon).", "Together these used 96 vCPU-minutes."]}}